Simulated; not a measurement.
{"formula": "CaSnWO6", "space_group": "P-31c", "property": "band gap under pressure", "method": {"name": "r²SCAN, from cells of slightly less and more volume with the shape and atoms relaxed, at 0 K", "program": "dft", "known_error": "In our tests of r²SCAN on nine mostly stiff crystals without moments, the gap's dE/d ln V was on average 1.0 eV from the measured one and its dE/dP 7 meV per GPa, though a soft crystal's error per GPa can be many times that."}, "notes": ["The slopes leave out spin–orbit coupling, which can change them.", "The remaining notes are on the crystal's structure and ground state.", "In a wide-gap oxide of Ti, V, Nb, Ta, Mo or W, the gap in r²SCAN is typically 0 to 15% below the measured edge of absorption, by our tests."], "caution": "Some of these results are doubtful; see the notes after them.", "values": {"gap_slope_with_pressure_meV_per_GPa": 7.5, "gap_slope_with_log_volume_eV": -0.7, "least_direct_gap_slope_with_log_volume_eV": -1.01, "hydrostatic_bulk_modulus_GPa": 92.8}, "structure": {"cell": {"a": 5.296, "c": 9.887}, "sites": [["Ca", "2b", 0, 0, 0], ["Sn", "2c", "1/3", "2/3", 0.25], ["W", "2d", "2/3", "1/3", 0.25], ["O", "12i", 0.0189, 0.3803, 0.6408]], "relaxed_in": "r²SCAN", "starting_structure": "a calculated one from the Alexandria database"}, "ground_state": {"method": "r²SCAN", "program": "dft", "energy_above_hull_meV_per_atom": 135, "band_gap_eV": 3.11, "band_gap_with_spin_orbit_eV": 3.08, "magnetic_order": "none"}, "notes_on_the_results": {"notes": ["With 2% less and more volume (steps of 0.02 in ln V), and the shape and atoms relaxed, the pressure changes by +1.95 and −1.76 GPa, which is a bulk modulus of 92.8 GPa. Each 1% of volume changes a by 0.14% and c by 0.73%.", "The r²SCAN gap changes by +13 meV when squeezed and by −15 meV when stretched, so dE/d ln V is −0.70 eV and dE/dP is 7.5 meV per GPa.", "The least direct gap changes by +20 meV when squeezed and by −21 meV when stretched, so its dE/d ln V is −1.01 eV and its dE/dP is 10.9 meV per GPa.", "A slope of under 1 eV in the volume is within the method's error, so even its sign is unsure."]}, "run_times": {"this_property": ["r²SCAN relaxation in a fixed cell, 5 runs (18 atoms, 196 k-points): from 6 s (1 step) to 19 s (4 steps) on 16 vCPUs, summing to 64 s.", "r²SCAN single point with band energies, 3 runs (18 atoms, 48 k-points, bands at 32 k-points): 8 to 12 s each on 4 vCPUs, summing to 32 s.", "Together these used 19 vCPU-minutes."]}}